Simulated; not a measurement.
{"formula": "NdCu3Fe4O12", "space_group": "Im-3", "property": "infrared spectrum", "method": {"name": "r²SCAN+U (U = 2.5 eV on Fe), from the harmonic vibrations at Γ and the Born charges, with those charges from Berry phases, and with the electronic permittivity in HSE06", "program": "our DFT code", "known_error": "In our tests of r²SCAN on 200 measured infrared and Raman lines of 41 crystals, half of the frequencies were within 1.6% and nine in ten within 7%, soft ones worst, but no intensity was compared with a measurement; none of those tests used our PAW files with 4f in the core or was on a magnet."}, "notes": ["In our tests HSE06's electronic permittivity was 5% below the measured one in MnO, and 7 to 25% below PBEsol+U's in four oxides.", "By symmetry, the optical modes are 2Ag + 2Eg + 4Tg, seen in Raman spectra alone; 11Tu, seen in infrared spectra alone; and 2Au + 2Eu, seen in neither.", "Only a few kinds of bond are examined in naming a mode's motion, so it may also stretch others.", "The lines are at their harmonic, transverse frequencies. Stability away from Γ wasn't calculated. Intensities are areas, averaged over directions and for a mole of the formula as it's written. A relative one has the largest as 100, and is null where symmetry forbids the line. Only the main shares of the kinetic energy are given.", "The remaining notes are on the crystal's structure and ground state.", "The measured crystal that matches it was made under high pressure, and may be only metastable at normal pressure.", "Nd is calculated as trivalent, with its 4f electrons held in the core, so their moment and levels are left out. Its PAW file is pslibrary's, regenerated with an added f projector that was set by agreement with VASP.", "In our tests on oxides, the gap in r²SCAN with a U missed measured ones by 0.5 eV on average, and was about as often too wide as too narrow.", "r²SCAN+U can choose the wrong magnetic order, or give one to a crystal that really has none."], "values": {"infrared_active_lines": 11, "strongest_line_cm-1": 483, "its_intensity_km_per_mol": 11372, "total_intensity_km_per_mol": 19348, "highest_polar_longitudinal_frequency_cm-1": 648, "lines": [{"frequency_cm-1": 108, "symmetry": "Tu", "relative_intensity": 3, "raman_active": false, "kinetic_energy": "Nd 64%, Fe 18%"}, {"frequency_cm-1": 152, "symmetry": "Tu", "relative_intensity": 1, "raman_active": false, "kinetic_energy": "Cu 60%, Fe 26%"}, {"frequency_cm-1": 161, "symmetry": "Eu", "relative_intensity": null, "raman_active": false, "kinetic_energy": "Fe 93%"}, {"frequency_cm-1": 179, "symmetry": "Tu", "relative_intensity": 0, "raman_active": false, "kinetic_energy": "Cu 61%, O 28%"}, {"frequency_cm-1": 212, "symmetry": "Au", "relative_intensity": null, "raman_active": false, "kinetic_energy": "Fe 89%"}, {"frequency_cm-1": 232, "symmetry": "Tu", "relative_intensity": 10, "raman_active": false, "kinetic_energy": "Fe 58%, Cu 36%"}, {"frequency_cm-1": 257, "symmetry": "Tg", "relative_intensity": null, "raman_active": true, "kinetic_energy": "O 100%"}, {"frequency_cm-1": 286, "symmetry": "Tu", "relative_intensity": 36, "raman_active": false, "kinetic_energy": "Fe 48%, O 43%"}, {"frequency_cm-1": 311, "symmetry": "Tu", "relative_intensity": 0, "raman_active": false, "kinetic_energy": "Fe 75%"}, {"frequency_cm-1": 341, "symmetry": "Tu", "relative_intensity": 1, "raman_active": false, "kinetic_energy": "O 54%, Fe 24%, Cu 22%"}, {"frequency_cm-1": 362, "symmetry": "Eg", "relative_intensity": null, "raman_active": true, "kinetic_energy": "O 100%"}, {"frequency_cm-1": 415, "symmetry": "Tu", "relative_intensity": 15, "raman_active": false, "kinetic_energy": "O 61%, Cu 29%"}, {"frequency_cm-1": 425, "symmetry": "Tg", "relative_intensity": null, "raman_active": true, "kinetic_energy": "O 100%"}, {"frequency_cm-1": 466, "symmetry": "Ag", "relative_intensity": null, "raman_active": true, "kinetic_energy": "O 100%"}, {"frequency_cm-1": 471, "symmetry": "Au", "relative_intensity": null, "raman_active": false, "kinetic_energy": "O 89%"}, {"frequency_cm-1": 478, "symmetry": "Tg", "relative_intensity": null, "raman_active": true, "kinetic_energy": "O 100%", "motion": "stretches Cu–O"}, {"frequency_cm-1": 483, "symmetry": "Tu", "relative_intensity": 100, "raman_active": false, "kinetic_energy": "O 86%"}, {"frequency_cm-1": 501, "symmetry": "Eu", "relative_intensity": null, "raman_active": false, "kinetic_energy": "O 93%"}, {"frequency_cm-1": 560, "symmetry": "Ag", "relative_intensity": null, "raman_active": true, "kinetic_energy": "O 100%", "motion": "stretches Cu–O"}, {"frequency_cm-1": 582, "symmetry": "Tu", "relative_intensity": 2, "raman_active": false, "kinetic_energy": "O 77%, Cu 22%", "motion": "stretches Cu–O"}, {"frequency_cm-1": 583, "symmetry": "Tg", "relative_intensity": null, "raman_active": true, "kinetic_energy": "O 100%"}, {"frequency_cm-1": 594, "symmetry": "Eg", "relative_intensity": null, "raman_active": true, "kinetic_energy": "O 100%", "motion": "stretches Cu–O"}, {"frequency_cm-1": 597, "symmetry": "Tu", "relative_intensity": 2, "raman_active": false, "kinetic_energy": "O 87%", "motion": "stretches Cu–O"}]}, "structure": {"cell": {"a": 7.401}, "sites": [["Nd", "2a", 0, 0, 0], ["Cu", "6b", 0, 0.5, 0.5], ["Fe", "8c", 0.25, 0.25, 0.25], ["O", "24g", 0, 0.1664, 0.3112]], "relaxed_in": "r²SCAN+U (U = 2.5 eV on Fe)", "starting_structure": "a measured one from the Crystallography Open Database"}, "ground_state": {"method": "r²SCAN+U", "program": "our DFT code", "energy_above_hull_meV_per_atom": 0, "magnetic_order_without_4f_moments": "antiferromagnetic"}, "notes_on_the_results": {"notes": ["The Born charges, as means over directions and each element's atoms, are 4.34 for Nd, 2.02 for Cu, 4.53 for Fe and −2.38 for O. A line's dipole needn't follow from the mean Born charges, since their principal values run from 1.25 to 3.28 for Cu and from −3.06 to −1.24 for O. A flat surface's strongest phonon polariton, at which the permittivity is −1, lies at 632 cm⁻¹."]}, "run_times": {"this_property": ["Our DFT code, r²SCAN+U finite-difference Γ-point phonons with their ground state (40 atoms, 54 k-points, spin-polarised): 20 min on 16 vCPUs (Intel Xeon).", "Our DFT code, r²SCAN+U single point with Berry-phase polarisation, 9 runs (40 atoms, 5×5×5 k-mesh, spin-polarised): 50 s to 5.7 min each on 16 vCPUs (Intel Xeon), summing to 27 min.", "Our DFT code, HSE06 single point (40 atoms, 3×3×3 k-mesh, spin-polarised): 6.6 min on 16 vCPUs (Intel Xeon).", "Our DFT code, HSE06 DFPT permittivity and Born charges with their ground state (40 atoms, 3×3×3 k-mesh, spin-polarised): 25 min on 32 vCPUs (Intel Xeon).", "Together these used 28 vCPU-hours."]}}